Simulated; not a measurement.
{"formula": "Sr2LaCu2GaO7", "space_group": "Ima2", "property": "band gap and magnetic moments under pressure", "method": {"name": "r²SCAN, from cells of slightly less and more volume with the shape and atoms relaxed, at 0 K", "program": "dft", "known_error": "In our tests of r²SCAN on nine mostly stiff crystals without moments, the gap's dE/d ln V was on average 1.0 eV from the measured one and its dE/dP 7 meV per GPa, though a soft crystal's error per GPa can be many times that, and those tests say nothing of a magnet's slopes."}, "notes": ["The remaining notes are on the crystal's structure and ground state.", "r²SCAN can choose the wrong magnetic order, or give one to a crystal that really has none."], "caution": "Some of these results are doubtful; see the notes after them.", "values": {"gap_slope_with_pressure_meV_per_GPa": 1.6, "gap_slope_with_log_volume_eV": -0.2, "least_direct_gap_slope_with_log_volume_eV": -0.87, "log_moment_slope_with_log_volume": 0.2, "hydrostatic_bulk_modulus_GPa": 124}, "structure": {"cell": {"a": 23.091, "b": 5.568, "c": 5.45}, "sites": [["Sr", "8c", 0.1532, 0.0179, 0], ["La", "4a", 0, 0, 0.0038], ["Cu", "8c", 0.078, 0.5012, 0.0041], ["Ga", "4b", 0.25, 0.5707, 0.9656], ["O", "4b", 0.25, 0.6263, 0.6219], ["O", "8c", 0.0679, 0.2481, 0.2528], ["O", "8c", 0.071, 0.7502, 0.7547], ["O", "8c", 0.1777, 0.0481, 0.5291]], "relaxed_in": "r²SCAN", "starting_structure": "a calculated one from the Materials Project"}, "ground_state": {"method": "r²SCAN", "program": "dft", "energy_above_hull_meV_per_atom": 0, "band_gap_eV": 0.42, "magnetic_order": "antiferromagnetic"}, "notes_on_the_results": {"notes": ["With 2% less and more volume (steps of 0.02 in ln V), and the shape and atoms relaxed, in the same magnetic order, the pressure changes by +2.61 and −2.36 GPa, which is a bulk modulus of 124 GPa. Each 1% of volume changes a by 0.40%, b by 0.31% and c by 0.29%.", "The r²SCAN gap changes by +3 meV when squeezed and by −5 meV when stretched, so dE/d ln V is −0.20 eV and dE/dP is 1.6 meV per GPa.", "The least direct gap changes by +17 meV when squeezed and by −18 meV when stretched, so its dE/d ln V is −0.87 eV and its dE/dP is 7.0 meV per GPa.", "The integral of the spin density's size, which is 0.11 μB per atom, changes by −0.44% when squeezed and by +0.37% when stretched, so d ln m/d ln V is 0.20.", "A slope of under 1 eV in the volume is within the method's error, so even its sign is unsure.", "The remaining notes are on the crystal's structure and ground state.", "Without a U, the gap in r²SCAN of a compound with moments on an open d shell can be several times too narrow."]}, "run_times": {"this_property": ["r²SCAN relaxation in a fixed cell, 6 runs (26 atoms, 147 k-points, spin-polarised): from 84 s (1 step) to 4.3 min (6 steps) on 16 vCPUs (AMD EPYC), summing to 17 min.", "r²SCAN single point with band energies, 3 runs (26 atoms, 147 k-points, bands at 43 k-points, spin-polarised): 91 to 97 s each on 16 vCPUs (AMD EPYC), summing to 4.7 min.", "Together these used 5.8 vCPU-hours."]}}